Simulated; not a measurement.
{"formula": "RbIO4", "space_group": "I4_1/a", "property": "point defect", "of": {"defect": "F on O's site"}, "method": {"name": "r²SCAN supercell at one k-point, searched from several starting structures in PBEsol, relaxed in VASP, given its energies by single points in our DFT code, corrected for its size, and set against HSE06's band edges", "program": "VASP 6.6.1 for the supercells' structures, with our DFT code for their energies, our DFT code for the band edges and the permittivity, and pydefect 0.10.1 for the correction", "known_error": "Twenty donors' levels were 0.15 eV from measured ones on average, but the seven deeper than 0.1 eV were 0.4 off and the worst 1.4; formation energies were 0.5 eV off for Schottky and Frenkel pairs, nearly all in halides, and a like calculation of neutral oxygen vacancies was 0.8 eV off. All those tests but the oxygen vacancies' had VASP's energies for the supercells, and not our DFT code's. The cells weren't relaxed again in our DFT code, which would usually change the energies only slightly. A capture's relaxation and emission peak are more sensitive to that."}, "notes": ["Charges from +1 to −1 were calculated, in a supercell of 60 atoms whose images lie 11.4 Å apart. There, at one mean-value k-point, away from Γ, VASP relaxed eleven defect structures with PBEsol, and then, with r²SCAN, the best at each charge that the defect held. A relaxation stops, often at its first step in the second functional, once it is predicted to gain under 4 meV more in the first or 8 meV in the second, and that gain is counted. One that runs out of steps may have up to 50 meV left. The size correction (after Kumagai and Oba) uses a static permittivity of 4.9 to 5.6 by axis.", "The remaining notes are on the crystal's structure and ground state.", "The gap in r²SCAN is typically 20 to 30% too narrow, by our tests."], "caution": "Some of these results are doubtful; see the notes after them.", "structure": {"origin_choice": 2, "cell": {"a": 5.954, "c": 12.894}, "sites": [["Rb", "4a", 0, 0.25, 0.125], ["I", "4b", 0, 0.25, 0.625], ["O", "16f", 0.1263, 0.0386, 0.7027]], "relaxed_in": "r²SCAN", "starting_structure": "a measured one from the Crystallography Open Database"}, "values": {"host_band_gap_eV": 4.57, "stable_charges": [1, 0, -1], "transition_levels": [{"charges": "+1/0", "above_valence_band_eV": 2.58, "below_conduction_band_eV": 1.98}, {"charges": "0/-1", "above_valence_band_eV": 2.61, "below_conduction_band_eV": 1.95}], "formation_energy_with_fermi_level_at_valence_band_top_eV": {"+1": null, "0": 1.05, "-1": 3.67}, "formation_energy_with_fermi_level_in_mid_gap_eV": null, "growth_for_these_energies": {"chemical_potentials_from_elements_at_0_K_eV": {"F": -2.13, "O": 0.0}, "in_equilibrium_with": ["the phases into which the crystal would decompose, in its place", "solid RbIO₃ from the Materials Project", "solid RbIO₂F₂ from the Materials Project"]}, "unpaired_electrons": {"+1": 0, "0": 1, "-1": 0}}, "ground_state": {"method": "r²SCAN", "program": "our DFT code", "energy_above_hull_meV_per_atom": 93, "magnetic_order": "none"}, "notes_on_the_results": {"notes": ["Aligned by the mean electrostatic potential, HSE06's valence-band top lies 0.85 eV below r²SCAN's, and its conduction-band bottom 0.45 eV above r²SCAN's, whose gap is 3.27 eV with the supercell's settings. These values leave out spin–orbit coupling, which hardly changes the ground state's gap. Unless it is said below, a deep level stays put while those edges move, so its depth changes by that edge's shift.", "The formation energies and levels are from single points in our DFT code with r²SCAN, at the same k-point, on the structures that VASP relaxed: the perfect cell's and the defect's at charges of +1, 0 and −1. The elements' energies are our DFT code's too, as the chemical potentials are. The structures, the spins, the orbitals that decide which states count and the relaxation that follows a capture are VASP's. So are r²SCAN's own gap and band edges above, and the energy by which the perfect crystal traps a carrier, which therefore compares only roughly with the energies here.", "At a charge of +1, it has 1 I at 1.89 Å, where O had 1 I at 1.78 Å, and lies 0.5 Å off the site. At a charge of 0, with one unpaired electron and 68% of the atoms' spin on two O and one I, it has 1 I at 1.96 Å, where O had 1 I at 1.78 Å, and lies 0.4 Å off the site, and one O atom has moved 0.9 Å towards the defect's site. At a charge of −1, it has 1 I at 2.02 Å and 1 Rb at 2.79 Å, where O had 1 I at 1.78 Å and 1 Rb at 2.91 Å, and one O atom has moved 1.2 Å towards the defect's site.", "By these energies the crystal can't form from I₂ and O₂ at 1000 K and 1 bar (−1.06 eV for I and −1.10 eV for O), so, of the growths that its competing phases allow, the one that needs the least of those gases is taken, whether or not it is the best. These energies put the crystal 88 meV per atom above its competing phases of other formulas, so it is taken as level with them, which narrows the chemical potentials' range or fixes them.", "With the Fermi level near enough to the valence-band top, or less than 0.90 eV below the conduction-band bottom, its energy is below zero, so it would form until it had pushed the Fermi level back. No growth is in equilibrium with so unstable a crystal. Its own atoms' chemical potentials are on average 0.09 eV higher than those that are used, and one element's may be many times that, which would shift the formation energies, but not the levels.", "The charge 0 is stable by only 0.01 eV, which is within this method's error, so it may not be stable at all. Only the nearest neighbours are listed, so longer bonds may be left out. HSE06 often makes so wide a gap too narrow, by a few tenths of an eV or, in the widest, by over 2 eV, so levels may lie further from one edge or both than is given, and one just inside the true gap may be missed. The edges' error also passes into the formation energies of charged states, and of those with a shallow or localised carrier.", "At one or more charges, the potentials at the distant atoms, on which the correction for the supercell's size is aligned, disagree among themselves. So that correction is unusually uncertain there, and the values that it's likeliest to spoil aren't given."]}, "run_times": {"this_property": ["Our DFT code, r²SCAN single point (12 atoms, 36 k-points): 10 s on 4 vCPUs (Intel Xeon).", "Our DFT code, HSE06 single point with band energies (12 atoms, 32 k-points, bands at 1 k-point): 41 s on 16 vCPUs (Intel Xeon).", "Our DFT code, r²SCAN single point with band energies (12 atoms, 75 k-points, bands at 4 k-points): 18 s on 4 vCPUs (Intel Xeon).", "Our DFT code, r²SCAN DFPT Γ-point phonons, permittivity and Born charges with their ground state (12 atoms, 36 k-points, further k-points of its own for the field's response): 31 s on 16 vCPUs (Intel Xeon).", "pydefect, finite-size charge corrections, 12 runs: 1 to 3 s each on 4 vCPUs (Intel Xeon), summing to 25 s.", "Our DFT code, r²SCAN single point, 4 runs (60 atoms, 1 k-point): from 47 s (charged cell) to 1.9 min (spin-polarised) on 4 vCPUs (Intel Xeon), summing to 4.5 min.", "Its runs, timed or not, include those on the perfect crystal, and any on an element, but not those behind its hull of competing phases."]}}